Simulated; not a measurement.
{"formula": "NaCuIn2Te4", "space_group": "I-4", "property": "spin–orbit splittings at the band edges", "method": {"name": "r²SCAN with spin–orbit coupling", "program": "dft", "known_error": "In our tests on 11 semiconductors with no atom heavier than tellurium, r²SCAN's split-off energies were typically 5% under the measured ones (in Carrier and Wei, arXiv:cond-mat/0403409), while its gaps are usually too narrow, and its spin splittings have had only one test against measurement (Sakano et al., arXiv:1205.3005)."}, "notes": ["The bands, and so the gap, were made self-consistent with spin–orbit coupling, with no atom moved.", "The remaining notes are on the crystal's structure and ground state.", "r²SCAN+rVV10 puts Cu's and Ag's filled d levels too high, so such a compound's gap is typically 0.6 to 1.1 eV too narrow, and can close.", "With spin–orbit coupling a gap in r²SCAN+rVV10 is usually too narrow, so it needn't be nearer the real one than the gap without."], "caution": "Some of these results are doubtful; see the notes after them.", "structure": {"cell": {"a": 6.458, "c": 12.81}, "sites": [["Na", "2a", 0, 0, 0], ["Cu", "2c", 0, 0.5, 0.25], ["In", "2b", 0, 0, 0.5], ["In", "2d", 0, 0.5, 0.75], ["Te", "8g", 0.2252, 0.2557, 0.364]], "relaxed_in": "r²SCAN+rVV10", "starting_structure": "a calculated one from the Open Quantum Materials Database"}, "values": {"r²SCAN_gap_without_the_coupling_eV": 0.79, "r²SCAN_gap_with_the_coupling_eV": 0.62, "valence_top_at": "Γ", "conduction_bottom_at": "Γ", "valence_split_off_energy_eV": 0.52, "valence_spin_splitting_meV": 5, "valence_spin_splitting_coefficient_α_eV_Å": 0.2, "conduction_spin_splitting_meV": 0, "conduction_spin_splitting_coefficient_α_eV_Å": 0.06}, "ground_state": {"method": "r²SCAN+rVV10", "program": "dft", "energy_above_hull_meV_per_atom": 49, "magnetic_order": "none"}, "notes_on_the_results": {"notes": ["r²SCAN's gap with the coupling, 0.62 eV, is well under HSE06's with spin–orbit coupling, 1.07, which can make the spin splittings many times too large.", "Without the coupling, the valence edge at Γ has three levels within 45 meV. With it, the second pair of levels there lies 20 meV lower than the first, and the third 533 meV lower. That fits one threefold level which the crystal field has split, with a split-off energy of 522 meV, though the levels' orbitals weren't examined.", "Without the coupling, the conduction edge isn't a threefold level that lies clear of the other bands, so it gets no split-off energy.", "Spins at the valence edge: the band's two branches lie 4.8 meV apart. The edge lies 0.012 Å⁻¹ from Γ, where time reversal makes them meet, and under 1 meV higher than the band there. Near Γ they part by 2αk, with a linear coefficient α of 0.20 eV Å across [0 0 1] and next to nothing along it. The spins turn the opposite way to k as k goes round the point, in Dresselhaus's pattern. Their component along any one axis makes up at most 50% of their squared length, with each direction of k weighted by its splitting squared. Rashba's pattern makes up 0% of the spins' squared length, with the same weights.", "Spins at the conduction edge: the band's two branches lie within 1 meV of each other. Near Γ they part by 2αk, with a linear coefficient α of 0.06 eV Å across [0 0 1] and next to nothing along it. The spins turn the opposite way to k as k goes round the point, in Dresselhaus's pattern. Their component along any one axis makes up at most 50% of their squared length, with each direction of k weighted by its splitting squared. Rashba's pattern makes up 0% of the spins' squared length, with the same weights."]}, "run_times": {"this_property": ["r²SCAN single point, 2 runs (8 atoms): 9 s (32 k-points) and 17 s (128 k-points) on 4 vCPUs (Intel Xeon).", "r²SCAN single point with band energies, 2 runs (8 atoms, 5×5×5 k-mesh): 14 s (bands at 3 k-points) and 37 s (bands at 80 k-points) on 4 vCPUs (Intel Xeon).", "r²SCAN+SOC single point with band energies (8 atoms, 75 k-points, with a search for the band edges over many further k-points): 74 s on 16 vCPUs (Intel Xeon).", "Together these used 25 vCPU-minutes."]}}